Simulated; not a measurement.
{"property": "capture of carriers at a defect's level", "host": "wurtzite GaN", "formula": "GaN", "space_group": "P6_3mc", "defect": "As on a site of N next to an interstitial F", "symbol": "As_N–F_i", "level": "(+1/0)", "method": "Every value is calculated by DFT, and not measured, in our plane-wave PAW DFT code. Each is under its method's name: the screened hybrid HSE06; DD-r²SCAN, which is r²SCAN with a share of 1/ε∞ = 0.184 of unscreened exact exchange; the middle-range hybrid HISS; or plain r²SCAN, whose gap is too narrow. The cell has 156 sites, on r²SCAN's lattice, with one mean-value k-point and smooth cutoffs centred on 510 eV (HSE06 and HISS) and 570 eV (DD-r²SCAN and r²SCAN). Each charge's start came from a search of many sites, shapes and spins in r²SCAN and HSE06, on an earlier build. HSE06 relaxed those starts. To find two states that a downhill path joins, one charge's structure is then given the other charge and relaxed. Each method relaxed both states at those spins, and followed each along the line through the minima, with closed shells kept unpolarised. Lower electronic states were searched for at both minima's structures, and not at the other points. The points take a looser SCF tolerance than the default, which moved a test's energy by under 0.2 meV. Where the carrier leaves its orbital on the defect, the difference of the two curves is extended as a straight line. Levels have Kumagai and Oba's correction (Phys. Rev. B 89, 195205), and count from that method's own band edges. The ions beyond the cell are added, as a second vibration that a point charge displaces, to the relaxation energies, Huang–Rhys factors, light, barriers and cross-sections. Cross-sections follow Alkauskas, Yan and Van de Walle (Phys. Rev. B 90, 075202), on each method's anharmonic curves. All take HSE06's electron–phonon coupling with the bands within 26 meV of the edge, uncorrected for the cell's charge, and a point charge's Sommerfeld factor at HSE06's harmonic mean mass. That analysis is by our own code. There is no spin–orbit coupling, dispersion term, vibrational entropy or narrowing of the gap by vibrations.", "lab_check": {"result": "This kind missed most of the marks that were set before it was compared with measurements. Only its levels passed. The figures are HSE06's, mostly for Si, Ge and GaN, and no gate oxide or silicon nitride was checked.", "levels": "Passed in HSE06 and DD-r²SCAN, and missed in the other two. 55 of 57 were found, and missed by 0.13 eV on average (10% of the gap), and by up to 0.67. DD-r²SCAN's missed by 0.13, HISS's by 0.18 and r²SCAN's by 0.28. Differences within a host missed by 0.14 eV, which is 90% of their mean size, though those over 0.2 eV had the right sign in 93% of pairs. The only three in oxides (Ga₂O₃ and ZnO) were all about 0.4 eV too shallow (34 to 71% of their depth). HSE06's gaps of GaN and AlN are 8% too narrow, and the other hybrids' 5 to 16% too wide. Oxides' gaps may be further off.", "relaxation_energies": "Missed. 20 were too large by 0.17 eV on average (53% of the measured mean), as an offset and not a factor, and the other hybrids' were larger still. In GaN about 0.07 eV of that comes from how the measured ones are defined. Changes within a host were good to 28%, and those over 0.1 eV had the right sign in 96% of pairs. Ten phonon energies were 37% too low, largely as they leave out the ions beyond the cell.", "light": "Missed. All 16 energies were too low, by 0.45 eV on average (17%; DD-r²SCAN's missed by 12% and HISS's by 11%) and by up to 1.3 in ZnO, though changes over 0.2 eV within a host all had the right sign. Ten widths in GaN were within 11% on average, but their order was unreliable.", "cross_sections": "Missed badly. 30 of 44 got a value. The 16 that release under three times their relaxation energy were off by a median factor of 10, and by up to 10⁵. The other 14 were off by a median factor of about 6,000, and by up to 10¹⁰ or more, nearly all too low, as were all 7 at attractive centres.", "barriers": "Missed. The cross-sections' own had a value for only 11, which missed by 0.02 eV on average, or as much as their size. Of the 16 classical barriers on the curves, 8 were under 0.1 eV, and the rest were 0.12 to 2.3 eV. So a high barrier or a small cross-section here doesn't show that the real capture is slow."}, "known_error": "A random sample, of 69 levels of 25 defects, was repeated in HSE06 in a cell about twice as large, at one k-point. In gaps over 2 eV the levels moved by 0.3% of the gap on average, the relaxation energies by 1.5% of their mean and the barriers by 5% of theirs. In narrower gaps those were 1.3%, 7% and 27%, the last mostly in a few cases. Cross-sections typically moved under twofold, but at worst by over 10⁵ (in Ge). By the later, fuller set of those repeats, about one in nine distances between the minima, and one in seven Huang–Rhys factors, moved by 10% or more. Searching 26 crossings in all coordinates changed their barriers by about 20% of their mean, and lowered 5 by over 0.1 eV. In a small cell, VASP's HSE06 repeated 172 sums of the two relaxation energies to 0.3% of their mean in the wider gaps, and to 0.5% in the narrower. In one more it ended in another electronic state, and was 55% higher. A barrier that rests on an extended curve is rough. Searching 61 defects again, with three times the random moves, found a lower state at 7 of their 183 stable charges (4%).", "definitions": "Q is the mass-weighted distance along the straight line from the higher charge's minimum (x = 0) to the lower's (x = 1). A charge's relaxation energy is its energy at the other's structure above its own minimum. Its phonon energy is from the cell's curvature along Q about that minimum, and its Huang–Rhys factor counts the phonons in its relaxation. A barrier on the curves is the least classical energy at which the two states meet, with the carrier at its band's edge. Tunnelling or a crossing off the line can make a real activation energy far lower, and a repulsive centre's field adds to it. Marcus's is (released − λ)²/4λ, for the mean relaxation energy λ, where the two are within twofold. A capture is inverted if it releases more than the final charge's relaxation energy. Light's energies are vertical ones, between the level and that band's edge. They're given where they lie in the gap and both charges keep the carrier on the defect, and don't show that it glows. A width is at half height, for a Gaussian. It takes one vibration along the line for all those in the cell, and so is narrower than they would give wherever soft and stiff ones both take part. A cross-section is for direct capture by many phonons alone, into one final structure, and is the coefficient over √(3kT/m), with the density-of-states mass. It leaves out capture through excited or hydrogen-like states, other vibrations, Auger capture and light, so a real one can be far larger. The carrier is taken to be in its band, though many oxides trap holes by themselves. A host's atom between the sites, with an empty site beside it, has sometimes just swung aside by about 1 Å, with its bonds whole. A small v is a vacancy.", "notes_with_values_in_HSE06_unless_they_name_another_method": ["Some of these results are doubtful; see the notes after them."], "band_gap_eV": {"HSE06": 3.21, "DD-r²SCAN": 3.69, "HISS": 4.06, "r²SCAN": 2.36}, "level_above_valence_band_eV": {"HSE06": 1.55, "DD-r²SCAN": 1.65, "HISS": 1.94, "r²SCAN": 0.86}, "distance_between_the_minima_u½Å": {"HSE06": 5.59, "DD-r²SCAN": 5.52, "HISS": 5.67, "r²SCAN": 5.39}, "longest_move_of_an_atom_Å": {"HSE06": 0.65, "DD-r²SCAN": 0.66, "HISS": 0.68, "r²SCAN": 0.62}, "part_of_each_relaxation_energy_from_ions_beyond_the_cell_eV": 0.14, "states": [{"charge": 1, "net_spin_μB": 0, "structure_in_HSE06": "One F lies between the sites, with 1 As at 1.84 Å, 3 Ga at 1.93 to 2.48 Å and 2 N at 2.43 Å. One As lies 0.42 Å from a 4-fold site of N, with 1 F at 1.84 Å, 4 Ga at 2.27 to 2.84 Å and 1 N at 2.77 Å. Those two atoms are 1.84 Å apart.", "relaxation_energy_eV": {"HSE06": 1.23, "DD-r²SCAN": 1.25, "HISS": 1.48, "r²SCAN": 0.92}, "phonon_energy_meV": {"HSE06": 20, "DD-r²SCAN": 20, "HISS": 21, "r²SCAN": 19}, "Huang_Rhys_factor": {"HSE06": 57.0, "DD-r²SCAN": 55.0, "HISS": 65.0, "r²SCAN": 42.0}}, {"charge": 0, "net_spin_μB": 1, "structure_in_HSE06": "One F lies between the sites, with 4 Ga at 2.04 to 2.62 Å, 1 As at 2.15 Å and 5 N at 2.37 to 2.48 Å. One As lies on a 4-fold site of N, with 1 F at 2.15 Å and 4 Ga at 2.30 to 2.40 Å. Those two atoms are 2.15 Å apart.", "relaxation_energy_eV": {"HSE06": 2.0, "DD-r²SCAN": 2.09, "HISS": 2.18, "r²SCAN": 1.9}, "phonon_energy_meV": {"HSE06": 29, "DD-r²SCAN": 30, "HISS": 30, "r²SCAN": 29}, "Huang_Rhys_factor": {"HSE06": 65.0, "DD-r²SCAN": 66.0, "HISS": 69.0, "r²SCAN": 61.0}}], "electron_capture": {"reaction": "As_N–F_i(+1) + e⁻ → As_N–F_i(0)", "centre": "attractive", "energy_released_eV": {"HSE06": 1.66, "DD-r²SCAN": 2.04, "HISS": 2.12, "r²SCAN": 1.5}, "barrier_rests_on_an_extended_curve_in": "r²SCAN", "barrier_on_the_curves_eV": {"HSE06": 0.02, "DD-r²SCAN": 0.0, "HISS": 0.0, "r²SCAN": 0.03}, "Marcus's_barrier_eV": {"HSE06": 0.0, "DD-r²SCAN": 0.02, "HISS": 0.01}, "absorbed_light_that_frees_the_carrier_eV": {"HSE06": 2.89, "DD-r²SCAN": 3.28, "HISS": 3.59}, "doubts_on_the_cross_section": "An attractive centre often captures much faster through its hydrogen-like states.", "direct_multiphonon_cross_section_at_300_K_cm²": {"HSE06": 7e-16, "DD-r²SCAN": 1.6e-15, "HISS": 1.8e-15, "r²SCAN": 4.4e-16}, "its_range_among_the_hybrids_in_decades": 0.4, "in_HSE06": {"coupling_eV_per_u½Å": 0.0029, "coupling_taken_at": "As_N–F_i(0)", "Sommerfeld_factor_at_300_K": 7.4, "coefficient_at_300_K_cm³_per_s": 1.8e-08, "cross_section_cm²": {"150 K": 1.2e-15, "450 K": 4.7e-16}, "its_activation_energy_near_300_K_eV": -0.02}}, "hole_capture": {"reaction": "As_N–F_i(0) + h⁺ → As_N–F_i(+1)", "centre": "neutral", "energy_released_eV": {"HSE06": 1.55, "DD-r²SCAN": 1.65, "HISS": 1.94, "r²SCAN": 0.86}, "barrier_on_the_curves_eV": {"HSE06": 0.07, "r²SCAN": 0.0}, "Marcus's_barrier_eV": {"HSE06": 0.0, "DD-r²SCAN": 0.0, "HISS": 0.0}, "emitted_light_eV": {"HSE06": 0.32, "DD-r²SCAN": 0.41, "HISS": 0.47}, "direct_multiphonon_cross_section_at_300_K_cm²": {"HSE06": 5.6e-16, "DD-r²SCAN": 2.2e-16, "HISS": 1.8e-16, "r²SCAN": 3e-15}, "its_range_among_the_hybrids_in_decades": 0.5, "in_HSE06": {"coupling_eV_per_u½Å": 0.0049, "coupling_taken_at": "As_N–F_i(+1)", "Sommerfeld_factor_at_300_K": 1.0, "coefficient_at_300_K_cm³_per_s": 5.7e-09, "cross_section_cm²": {"150 K": 6.2e-16, "450 K": 5.7e-16}, "its_activation_energy_near_300_K_eV": 0.0}}, "agreement_between_methods": {"the_level_lies": {"in the gap's lower half": "HSE06, DD-r²SCAN, HISS and r²SCAN"}, "the_lower_barrier_on_the_curves_is": {"neither, within 0.05 eV or both too high": "HSE06 and r²SCAN", "the electron's": "DD-r²SCAN and HISS"}, "the_electron's_capture_is": {"not inverted": "HSE06, DD-r²SCAN, HISS and r²SCAN"}, "the_hole's_capture_is": {"inverted": "HSE06, DD-r²SCAN and HISS", "not inverted": "r²SCAN"}, "range_of_λ_among_the_hybrids_as_percent_of_its_mean": 12}, "atoms_in_HSE06": {"orbital_that_takes_the_carrier": "By Löwdin's projections at x = 0.5 and one k-point, which can make like atoms differ, it has 44% on As1 (mostly p), 11% on F1 (mostly p), 10% on N3 (mostly p), 6% on Ga2 (mostly p) and 5% on Ga1 (mostly p), and 4% on the half of the atoms that is furthest from the defect.", "bonds_and_near_distances_that_change_most_Å_from_+1_to_0": ["Ga1–As1 3.048 → 2.397", "Ga6–F1 2.478 → 2.040", "Ga5–F1 2.474 → 2.040", "Ga7–As1 2.842 → 3.161", "F1–As1 1.841 → 2.154", "Ga1–F1 1.933 → 2.143"], "columns": "atom | place at x = 0, in Å from the defect's middle | move to x = 1, in Å | moments at x = 0 and 1, in μB | Bader charges likewise", "nearest_atoms": ["F1 | 0.50 -0.29 -0.72 | 0.55 -0.32 -0.11 | 0.00 0.12 | -0.80 -0.82", "As1 | -0.50 0.29 0.72 | -0.02 0.01 -0.38 | 0.00 0.36 | -0.19 -0.66", "Ga1 | -0.43 0.25 -2.33 | -0.04 0.02 0.27 | 0.00 0.06 | 1.73 1.60", "Ga2 | -2.46 1.41 0.93 | 0.04 -0.02 0.12 | 0.00 0.12 | 1.52 1.49", "Ga3 | -0.48 -1.96 1.15 | 0.02 0.07 -0.08 | 0.00 0.01 | 1.52 1.50", "Ga4 | 1.46 1.39 1.16 | -0.05 -0.06 -0.09 | 0.00 0.01 | 1.52 1.50", "N1 | 1.20 1.26 -2.45 | -0.03 0.00 0.04 | 0.00 0.02 | -1.67 -1.67", "N2 | -0.50 -1.67 -2.46 | -0.02 0.03 0.04 | 0.00 0.02 | -1.67 -1.67", "Ga5 | 2.71 0.29 -1.66 | -0.01 -0.03 0.02 | 0.00 0.00 | 1.72 1.76", "Ga6 | 1.10 -2.50 -1.66 | 0.02 0.02 0.02 | 0.00 0.00 | 1.72 1.76", "N3 | -2.04 1.17 2.85 | -0.06 0.03 0.09 | 0.00 0.09 | -1.64 -1.65", "Ga7 | -0.41 0.23 3.56 | -0.04 0.02 -0.06 | 0.00 0.01 | 1.68 1.70"]}, "curves_in_HSE06": {"columns": "x | Q in u½Å | the cell's energy in eV above its own minimum, of As_N–F_i(+1) | of As_N–F_i(0). Brackets mark a point that the curve leaves out, as one charge's electrons are changing their state there or before it, and a dash one that wasn't obtained.", "points": ["-1.18 | -6.60 | 2.618 | –", "-0.89 | -4.98 | 1.418 | –", "-0.61 | -3.39 | 0.621 | –", "-0.32 | -1.79 | 0.163 | (2.293)", "0.00 | 0.00 | 0.000 | 1.853", "0.17 | 0.93 | 0.039 | 1.426", "0.33 | 1.86 | 0.147 | 0.998", "0.50 | 2.79 | 0.313 | 0.608", "0.67 | 3.72 | 0.528 | 0.292", "0.83 | 4.66 | 0.784 | 0.079", "1.00 | 5.59 | 1.087 | 0.000", "1.23 | 6.85 | 1.630 | 0.187", "1.39 | 7.79 | 2.235 | 0.648", "1.55 | 8.67 | (3.096) | 1.447", "1.70 | 9.51 | (4.315) | 2.649"]}, "host_crystal": {"primitive_cell_Å": ["3.1839 0.0000 0.0000", "-1.5920 2.7574 0.0000", "0.0000 0.0000 5.1846"], "supercell_matrix": [[3, -1, 1], [-2, -3, 2], [1, -2, -2]], "nearest_image_Å": 12.6, "means_over_directions_in_r²SCAN": {"optical_permittivity": 5.43, "static_permittivity": 9.95, "mean_longitudinal_optical_phonon_meV": 91}, "masses_of_one_band_and_valley_in_HSE06": {"electron": {"density_of_states": 0.2, "harmonic_mean": 0.2}, "hole": {"density_of_states": 1.4, "harmonic_mean": 0.51}}}, "notes_on_the_results": {"notes_with_values_in_HSE06_unless_they_name_another_method": ["This As_N–F_i(+1) lies 0.08 eV above the lowest that was found at that charge, and so is metastable. The level between the two charges' lowest states is at 1.64 eV from the valence band's edge.", "As_N–F_i(0) is never the lowest charge (a negative U), by at least 0.11 eV: +1 and -1 are equal at 1.53 eV from the valence band's edge.", "In HSE06, DD-r²SCAN, HISS and r²SCAN an atom moves by over 0.6 Å, so one straight vibration describes the change only roughly.", "In r²SCAN the curves leave out one or more points at or between the minima, from where the energy or slope breaks from their trend, so barriers beyond that are less sure."]}, "run_times": ["HSE06 relaxation and search for lower electronic states in our DFT code, 4 runs (157 atoms): 23 to 43 s each on one H100.", "HSE06 in our DFT code: both charges' relaxations, the points of both curves, and the searches for lower electronic states (157 atoms): 191 s on one H100.", "HSE06 relaxation of the perfect supercell, and band edges in the primitive cell, in our DFT code (156 atoms): 16 s on one H200.", "HSE06 electron–phonon couplings with the band edges in our DFT code (157 atoms): 135 s on one H100.", "DD-r²SCAN in our DFT code: both charges' relaxations, the points of both curves, and the searches for lower electronic states (157 atoms): 275 s on one H100.", "DD-r²SCAN relaxation of the perfect supercell, and band edges in the primitive cell, in our DFT code (156 atoms): 23 s on one H200.", "HISS in our DFT code: both charges' relaxations, the points of both curves, and the searches for lower electronic states (157 atoms): 311 s on one H100.", "HISS relaxation of the perfect supercell, and band edges in the primitive cell, in our DFT code (156 atoms): 27 s on one H200.", "r²SCAN in our DFT code: both charges' relaxations, the points of both curves, and the searches for lower electronic states (157 atoms): 1,041 s on 32 vCPUs (AMD EPYC 9755).", "r²SCAN relaxation of the perfect supercell, and band edges in the primitive cell, in our DFT code (156 atoms): 24 s on 32 vCPUs (AMD EPYC)."]}